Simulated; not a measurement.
{"formula": "K3GaO3", "space_group": "C2/m", "property": "dielectric response", "method": {"name": "r²SCAN perturbation theory, at 0 K", "program": "dft", "known_error": "In our tests against measurements, in r²SCAN, electronic permittivities of main-group and closed-shell compounds were typically 4% too high (65 crystals), and static ones under 20 were 4% off (85, mostly measured at room temperature)."}, "notes": ["The indices and the reflectance, at normal incidence, hold well below the gap and above the vibrations, and the polarisability is by Clausius and Mossotti's relation. A single permittivity is a mean over directions, and the single index and the reflectance follow from the mean electronic permittivity. The principal indices are listed lowest first, and the birefringence is their spread.", "Tensors have x along a and y in the plane of a and b, and a Born tensor is that of the atom at its site's listed position, with a row for each direction of the field. An element's sites are numbered in the structure's order.", "The listed frequencies are harmonic, at Γ and transverse, with each degenerate set given once. Stability away from Γ wasn't calculated.", "The remaining notes are on the crystal's structure and ground state.", "The gap in r²SCAN is typically 20 to 30% too narrow, by our tests."], "structure": {"cell": {"a": 7.108, "b": 11.042, "c": 6.453, "beta": 101.98}, "sites": [["K", "4g", 0, 0.1918, 0], ["K", "4h", 0, 0.2593, 0.5], ["K", "4i", 0.3735, 0, 0.1481], ["Ga", "4i", 0.1706, 0, 0.6471], ["O", "4i", 0.0978, 0, 0.3427], ["O", "8j", 0.2074, 0.3632, 0.2342]], "relaxed_in": "r²SCAN", "starting_structure": "a calculated one from the Materials Project"}, "values": {"static_permittivity": 8.18, "electronic_permittivity": 2.76, "ionic_permittivity": 5.42, "refractive_index": 1.66, "principal_refractive_indices": [1.624, 1.665, 1.691], "birefringence": 0.067, "reflectance_below_the_gap": 0.062, "electronic_polarisability_Å3_per_formula_unit": 10.9, "static_permittivity_tensor": [[7.12, 0, 0.4], [0, 9.64, 0], [0.4, 0, 7.78]], "electronic_permittivity_tensor": [[2.74, 0, 0.11], [0, 2.77, 0], [0.11, 0, 2.76]], "born_charges_e": [{"site": "K1", "mean": 1.16, "tensor": [[1.07, 0, 0], [0, 1.19, 0], [-0.03, 0, 1.22]]}, {"site": "K2", "mean": 1.09, "tensor": [[1.14, 0, -0.04], [0, 1.14, 0], [-0.01, 0, 1.0]]}, {"site": "K3", "mean": 1.13, "tensor": [[1.26, 0, -0.03], [0, 0.99, 0], [-0.03, 0, 1.14]]}, {"site": "Ga", "mean": 2.18, "tensor": [[2.13, 0, 0.61], [0, 2.24, 0], [0.65, 0, 2.16]]}, {"site": "O1", "mean": -1.88, "tensor": [[-2.11, 0, -0.01], [0, -1.4, 0], [-0.09, 0, -2.12]]}, {"site": "O2", "mean": -1.84, "tensor": [[-1.74, -0.27, -0.27], [-0.23, -2.08, -0.2], [-0.25, -0.23, -1.7]]}], "infrared_active_frequencies_cm-1": [86, 98, 106, 122, 126, 152, 153, 179, 195, 212, 215, 273, 286, 329, 483, 509, 610, 624], "permittivity_that_each_adds": [0.04, 1.48, 0.31, 0.07, 0.46, 0.54, 0.09, 0.23, 0.34, 0.3, 0.01, 0.29, 0.47, 0.17, 0.2, 0.22, 0.17, 0.04], "other_optical_frequencies_cm-1": [65, 81, 97, 102, 115, 124, 130, 143, 166, 174, 187, 219, 236, 247, 255, 268, 350, 448, 586, 603, 649], "highest_polar_longitudinal_frequency_cm-1": 670}, "ground_state": {"method": "r²SCAN", "program": "dft", "energy_above_hull_meV_per_atom": 0, "magnetic_order": "none"}, "notes_on_the_results": {"notes": ["Of the 5.42 that the ions add to the mean permittivity, 1.48 comes from the vibration at 98 cm⁻¹ (kinetic energy 55% K, 24% O and 20% Ga), 0.54 from that at 152 cm⁻¹ (67% K, 22% Ga and 10% O) and 0.47 from that at 286 cm⁻¹ (86% O and 12% Ga). The polar vibrations' mean frequency, weighted by what each adds and taken over inverse squares, is 139 cm⁻¹.", "The lowest optical vibration's kinetic energy is 94% K, and the highest one's 93% O.", "The structure's symmetry forbids piezoelectricity."]}, "run_times": {"this_property": ["r²SCAN DFPT Γ-point phonons, permittivity and Born charges with their ground state (14 atoms, 36 k-points, further k-points of its own for the field's response): 26 s on 16 vCPUs (AMD EPYC)."]}}